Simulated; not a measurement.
{"formula": "AgIn5Se8", "space_group": "P-42m", "property": "point defect", "of": {"defect": "In vacancy", "site": ["In", "1b", 0.5, 0.5, 0.5]}, "method": {"name": "r²SCAN+rVV10 supercell at one k-point, searched from several starting structures in PBEsol, corrected for its size, and set against HSE06's band edges", "program": "VASP 6.6.1, with our DFT code for the band edges and the permittivity, and pydefect 0.10.1 for the correction", "known_error": "This sort of defect wasn't checked systematically, but donors' levels deeper than 0.1 eV were 0.4 eV from measured ones on average, and anion vacancies' 0.6 eV, and localised holes were up to 0.8 eV too deep; formation energies were 0.5 eV off for Schottky and Frenkel pairs, nearly all in halides, and a like calculation of neutral oxygen vacancies was 0.8 eV off."}, "notes": ["Charges from +1 to −3 were calculated, in a supercell of 56 atoms whose images lie 11.6 Å apart. There, at one mean-value k-point, away from Γ, VASP relaxed 18 defect structures with PBEsol, and then, with r²SCAN+rVV10, the best at each charge that the defect held. A relaxation stops, often at its first step in the second functional, once it is predicted to gain under 4 meV more in the first or 8 meV in the second, and that gain is counted. One that runs out of steps may have up to 50 meV left. The size correction (after Kumagai and Oba) uses a static permittivity of 10.4 to 11.5 by axis. Of two sites it is on the one that is lowest at a charge of −3, by 0.99 eV in PBEsol. Its other charges were started only there, and on another site its levels may differ.", "At a charge of −1 or above, the vacancy's holes can bond the anions around it in many ways. So further starting structures brought those anions together, or moved one towards the empty site. The most promising new structures, if any, were also relaxed in r²SCAN+rVV10, and count where it finds them clearly lower. A still lower one isn't ruled out.", "The remaining notes are on the crystal's structure and ground state.", "A real form can lie above another if it is made at high pressure or temperature. DFT can also misrank two forms, as r²SCAN puts rutile above anatase, and hcp Co above bcc.", "r²SCAN+rVV10 puts Cu's and Ag's filled d levels too high, so such a compound's gap is typically 0.6 to 1.1 eV too narrow, and can close."], "caution": "Some of these results are doubtful; see the notes after them.", "values": {"host_band_gap_eV": 1.18, "stable_charges": [0, -1, -2, -3], "further_charges_may_be_stable": true, "transition_levels": [{"charges": "0/-1", "above_valence_band_eV": null, "below_conduction_band_eV": null}, {"charges": "-1/-2", "above_valence_band_eV": 0.68, "below_conduction_band_eV": 0.5}, {"charges": "-2/-3", "above_valence_band_eV": 0.87, "below_conduction_band_eV": 0.31, "kind": "hole localised at the defect"}], "formation_energy_with_fermi_level_at_valence_band_top_eV": {"+1": 2.25, "0": null, "-1": 2.29, "-2": 2.97, "-3": 3.84}, "formation_energy_with_fermi_level_in_mid_gap_eV": 1.7, "growth_for_these_energies": {"favours_the_defect": "most", "chemical_potentials_from_elements_at_0_K_eV": {"In": -1.69}, "in_equilibrium_with": ["elemental Se", "solid In₂Se₃ (structure by analogy)"]}, "opposite_growth": {"chemical_potentials_from_elements_at_0_K_eV": {"In": -0.66}, "in_equilibrium_with": ["elemental Ag", "solid AgIn₃Se₅ (structure by analogy)", "solid In₂Se₃ (structure by analogy)"], "adds_to_formation_energy_eV": 1.02}, "unpaired_electrons": {"-1": 0, "-2": 1, "-3": 0}, "capture_of_a_carrier": {"charge_before": -2, "captures": "electron", "zero_phonon_line_eV": 0.31, "relaxation_energy_eV": 0.6, "mean_phonon_energy_meV": 16, "huang_rhys_factor": 36.8, "classical_barrier_to_nonradiative_capture_eV": 0.03, "emission_peak_if_radiative_eV": null, "emission_width_at_300_K_eV": null}}, "structure": {"cell": {"a": 5.799, "c": 11.761}, "sites": [["Ag", "1a", 0, 0, 0], ["In", "1b", 0.5, 0.5, 0.5], ["In", "4m", 0, 0.5, 0.2453], ["Se", "4n", 0.225, 0.225, 0.3883], ["Se", "4n", 0.2754, 0.2754, 0.8836]], "relaxed_in": "r²SCAN+rVV10", "starting_structure": "a measured one from the Crystallography Open Database"}, "ground_state": {"method": "r²SCAN+rVV10", "program": "our DFT code", "energy_above_hull_meV_per_atom": 6, "magnetic_order": "none"}, "notes_on_the_results": {"notes": ["Aligned by the mean electrostatic potential, HSE06's valence-band top lies 0.36 eV below r²SCAN+rVV10's, and its conduction-band bottom 0.19 eV above r²SCAN+rVV10's, whose gap is 0.63 eV with the supercell's settings. Unless it is said below, a deep level stays put while those edges move, so its depth changes by that edge's shift.", "The level (0/−1) isn't settled: at a charge of 0, its hole might trap itself in so polar a crystal, and no distortion that would trap it was calculated. Whatever that state's energy, the charges +1 and −1 cross 0.02 eV above the valence-band top and 1.16 eV below the conduction-band bottom, so the acceptor level is at least that deep. At the level (−2/−3) the hole is localised on a pair of Se that were 4.36 Å apart. Its energy is taken from the orbital that it empties, in the distorted cell with that orbital filled, since r²SCAN would spread it out, and moves with the valence-band top from r²SCAN to HSE06. It isn't known whether the defect can turn positive.", "At a charge of −3, its 4 nearest Se (at first 2.61 Å away) move about 0.1 Å inwards. At a charge of −1, one Se atom nearby moves 1.1 Å towards the site, and then has 1 Se at 2.40 Å and 2 In at 2.76 Å, while one other Se atom moves 1.0 Å towards the site. At a charge of −2 the defect has the localised hole. It is shared by two Se, which close from 4.36 to 3.30 Å and hold 41% of its orbital each.", "At a charge of +1 it or the atoms near it can rearrange, but the best such structure that was found misses being stable by 0.14 eV where it comes nearest: one Se atom nearby moves 3.2 Å, into the empty site, and then has 3 Se at 2.48 to 2.69 Å.", "These energies put the crystal 2 meV per atom above its competing phases of other formulas, which is within the functional's error, so it is taken as level with them, which narrows the chemical potentials' range or fixes them.", "At a charge of −2 the defect can capture an electron from the conduction-band bottom, which frees 0.31 eV. The atoms then move, by 7.5 amu^½ Å in mass-weighted distance, and give 0.60 eV to phonons, which is more than that, so it gives off no light. Of that relaxation, 0.08 eV is the correction for the cell's size, mostly for the ions' polarisation beyond it. The motion and its forces are only those within the cell. By the forces that set off that motion, the phonons' mean energy is 16 meV, and so the Huang–Rhys factor is 37. The two states' parabolas cross 0.03 eV up, which is the classical barrier to capture without light. Any error in HSE06's gap passes into these energies. Stiff modes rule the phonons' mean energy, so the Huang–Rhys factor is a lower bound. In our tests in GaN, this method's emission peaks were 0.15 to 0.9 eV too low.", "These further numbers aren't settled. With a calculated band mass of 1.6 free-electron masses, a hydrogen-like model would bind the hole at a charge of 0 by roughly 0.18 eV.", "With the Fermi level at the conduction-band bottom, Ag on In's site and a distant vacancy of Ag together cost 0.6 eV less, so there this vacancy may turn into such a pair. Whether the perfect crystal traps a hole as deeply isn't known.", "These numbers aren't settled, and are only for information. With the Fermi level at the valence-band top, the formation energy came out at 2.11 eV or less at a charge of 0. A bound isn't a run's energy, but that of the next charge with a weakly bound carrier added.", "The size correction reaches 1.9 eV, so the energy at a charge of −3 is less sure. The charge −2 is stable by only 0.10 eV, which is within this method's error, so it may not be stable at all. Only the nearest neighbours are listed, so longer bonds may be left out.", "The remaining notes are on the crystal's structure and ground state.", "The crystal lies 6 meV per atom above another structure of this formula, one built by analogy with a form of AgIn₅S₈, in space group F-43m."]}, "run_times": {"this_property": ["Our DFT code, r²SCAN single point, 2 runs (14 atoms): 17 s (32 k-points) and 29 s (100 k-points) on 4 vCPUs (AMD EPYC).", "Our DFT code, r²SCAN single point with band energies (14 atoms, 64 k-points, bands at 59 k-points): 21 s on 16 vCPUs (AMD EPYC).", "Our DFT code, r²SCAN single point with band energies (14 atoms, 64 k-points, bands at 14 k-points): 31 s on 4 vCPUs (AMD EPYC).", "Our DFT code, HSE06 single point with band energies (14 atoms, 75 k-points, bands at 2 k-points): 4.1 min on 16 vCPUs (AMD EPYC).", "Our DFT code, r²SCAN single point with band energies (14 atoms, 75 k-points, bands at 4 k-points): 15 s on 4 vCPUs (AMD EPYC).", "Our DFT code, r²SCAN DFPT Γ-point phonons, permittivity and Born charges with their ground state (14 atoms, 100 k-points, 405-point k-mesh for the density and further k-points of its own for the field's response): 4.1 min on 16 vCPUs (AMD EPYC).", "pydefect, finite-size charge corrections, 23 runs: 2 to 6 s each on 4 vCPUs (AMD EPYC), summing to 62 s.", "Its runs, timed or not, include those on the perfect crystal, and any on an element, but not those behind its hull of competing phases."]}}